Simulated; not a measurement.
{"formula": "Bi6GaNb3O18", "space_group": "P1", "property": "relaxed structure and formation energy", "method": {"name": "r²SCAN", "program": "dft", "known_error": "On oxides and halides in our tests, it missed measured formation enthalpies by 0.07 eV per atom and volumes by 1% on average. Its competing phases and elements may have used any of our builds. Put on one zero, their energies agreed within 0.13 meV per atom in nine of ten, but about one magnetic run in fifty ended in another state."}, "notes": ["A learned potential took the relaxation's first steps, and DFT finished it. No distortion of lower symmetry was looked for, except any that an order of spins or orbitals brings, so the crystal may be unstable against one.", "The values with spin–orbit coupling rest on a further run, with no atom moved. All the others leave it out. In our tests on four compounds of Pb, formation energies lay 0.12 eV per atom below measured enthalpies on average without the coupling, and 0.03 below with it.", "The hull is built from a list of measured and predicted phases of these elements, in the same method. Most of those were relaxed by a learned potential and then loosely by DFT, which in a few left the potential's cell as it was.", "In our tests the cohesive energies of 22 transition metals missed by 0.4 eV per atom on average, and a compound carries its elements' errors in proportion.", "Without spin–orbit coupling, which lowers free atoms of Tl, Pb, Bi and Po, the cohesive energy is too high.", "A label such as Bi1 counts that element's sites, in the structure's order.", "Our list of phases has no other structure of this formula, so none was compared."], "structure": {"cell": {"a": 5.432, "b": 5.49, "c": 13.039, "alpha": 90.24, "beta": 101.51, "gamma": 90.21}, "sites": [["Bi", "1a", 0, 0, 0], ["Bi", "1a", 0.0409, 0.5144, 0.1953], ["Bi", "1a", 0.2663, 0.5078, 0.6199], ["Bi", "1a", 0.4441, 0.4639, 0.9945], ["Bi", "1a", 0.5848, 0.9917, 0.2002], ["Bi", "1a", 0.7445, 0.0106, 0.6211], ["Ga", "1a", 0.333, 0.0629, 0.7776], ["Nb", "1a", 0.1657, 0.0575, 0.4316], ["Nb", "1a", 0.6684, 0.5599, 0.4326], ["Nb", "1a", 0.8399, 0.5674, 0.7833], ["O", "1a", 0.0281, 0.3027, 0.7362], ["O", "1a", 0.0339, 0.0564, 0.2916], ["O", "1a", 0.095, 0.797, 0.7381], ["O", "1a", 0.2494, 0.2729, 0.1019], ["O", "1a", 0.2681, 0.7708, 0.1034], ["O", "1a", 0.327, 0.1059, 0.6095], ["O", "1a", 0.3458, 0.0925, 0.9219], ["O", "1a", 0.3718, 0.3733, 0.4339], ["O", "1a", 0.4658, 0.8763, 0.4358], ["O", "1a", 0.5276, 0.3877, 0.7738], ["O", "1a", 0.64, 0.8843, 0.773], ["O", "1a", 0.6606, 0.5849, 0.2916], ["O", "1a", 0.674, 0.6036, 0.6046], ["O", "1a", 0.7517, 0.273, 0.1021], ["O", "1a", 0.7765, 0.7728, 0.1051], ["O", "1a", 0.9075, 0.3034, 0.4722], ["O", "1a", 0.969, 0.8019, 0.4761], ["O", "1a", 0.9667, 0.5604, 0.9239]], "relaxed_in": "r²SCAN", "before_relaxation": {"source": "a guess, made by putting other elements into another crystal's structure, and relaxing or resizing it with learned potentials", "space_group": "P1", "cell": {"a": 5.425, "b": 5.501, "c": 13.042, "alpha": 90.2, "beta": 101.53, "gamma": 90.15}, "sites": [["Bi", "1a", 0, 0, 0], ["Bi", "1a", 0.041, 0.5151, 0.1968], ["Bi", "1a", 0.2633, 0.5119, 0.6212], ["Bi", "1a", 0.4446, 0.4682, 0.9957], ["Bi", "1a", 0.584, 0.9967, 0.2006], ["Bi", "1a", 0.7468, 0.0129, 0.6221], ["Ga", "1a", 0.3331, 0.0673, 0.7782], ["Nb", "1a", 0.1634, 0.0638, 0.4326], ["Nb", "1a", 0.6688, 0.5654, 0.4336], ["Nb", "1a", 0.8387, 0.5722, 0.7843], ["O", "1a", 0.0273, 0.3089, 0.7358], ["O", "1a", 0.0283, 0.0645, 0.2931], ["O", "1a", 0.0961, 0.8013, 0.7379], ["O", "1a", 0.2514, 0.2729, 0.1029], ["O", "1a", 0.2682, 0.771, 0.1043], ["O", "1a", 0.3288, 0.1116, 0.6122], ["O", "1a", 0.344, 0.0952, 0.9223], ["O", "1a", 0.3761, 0.3739, 0.4328], ["O", "1a", 0.4603, 0.8772, 0.4354], ["O", "1a", 0.5281, 0.3935, 0.7762], ["O", "1a", 0.6427, 0.8897, 0.7753], ["O", "1a", 0.6691, 0.5847, 0.2935], ["O", "1a", 0.675, 0.6093, 0.6063], ["O", "1a", 0.7532, 0.2738, 0.1031], ["O", "1a", 0.7753, 0.7736, 0.1061], ["O", "1a", 0.9142, 0.3133, 0.4764], ["O", "1a", 0.9655, 0.8119, 0.4779], ["O", "1a", 0.9711, 0.5653, 0.9246]]}}, "values": {"formation_energy_eV_per_atom": -2.014, "energy_above_hull_meV_per_atom": 5, "cohesive_energy_eV_per_atom": 5.12, "band_gap_eV": 2.84, "gap_is_direct": false, "least_direct_gap_eV": 2.93, "density_g_per_cm3": 8.24, "volume_Å3_per_atom": 13.61, "magnetic_order": "none", "formation_energy_with_spin_orbit_eV_per_atom": -1.912, "band_gap_with_spin_orbit_eV": 2.82, "least_direct_gap_with_spin_orbit_eV": 2.92, "dimensions_of_bonding": 3, "is_polar": true, "nearest_neighbours_Å": {"Nb–O": 1.82, "Ga–O": 1.88, "Bi–O": 2.14}, "neighbours": {"Bi1 and Bi5": "6 O at 2.14 to 2.60 Å", "Bi2": "6 O (4 at 2.19 to 2.35 and 2 at 2.65 to 2.82 Å) [1 more O at 3.23 Å]", "Bi3 and Bi6": "8 O at 2.24 to 2.80 Å [3 more O at 3.23 to 3.31 Å]", "Bi4": "7 O (6 at 2.18 to 2.67 and 1 at 3.03 Å) [1 more O at 3.20 Å]", "Ga": "6 O at 1.88 to 2.20 Å [GaO₆ octahedron, uneven bonds, angles 78 to 103°]", "Nb1 and Nb2": "6 O at 1.82 to 2.32 Å [NbO₆ octahedron, uneven bonds, angles 78 to 102°]", "Nb3": "6 O (5 at 1.83 to 2.05 and 1 at 2.33 Å) [NbO₆ octahedron, uneven bonds, angles 76 to 102°]", "O1 and O3": "1 Nb at 1.95 to 2.04 Å, 1 Ga at 1.94 to 2.11 Å (Nb–O–Ga 146 to 147°) and 2 Bi at 2.46 to 2.51 Å", "O2": "1 Nb at 1.82 Å and 2 Bi at 2.51 and 2.82 Å", "O4": "4 Bi (3 at 2.18 to 2.26 and 1 at 2.54 Å)", "O5 and O14": "4 Bi at 2.18 to 2.56 Å", "O6": "1 Ga at 2.20 Å, 2 Bi at 2.24 and 2.30 Å and 1 Nb at 2.32 Å", "O7": "1 Ga at 1.88 Å and 2 Bi at 2.26 and 2.36 Å", "O8 and O9": "2 Nb at 1.90 to 2.06 Å (154 to 155° apart) and 1 Bi at 2.68 to 2.70 Å", "O10": "1 Nb at 1.94 Å, 1 Ga at 2.08 Å and 2 Bi at 2.31 and 3.03 Å", "O11": "1 Ga at 1.95 Å, 1 Nb at 2.05 Å and 1 Bi at 2.28 Å", "O12 and O18": "1 Nb at 1.83 to 1.84 Å and 2 Bi at 2.53 to 2.65 Å", "O13": "2 Nb at 2.25 and 2.33 Å and 2 Bi at 2.27 and 2.32 Å", "O15": "4 Bi (3 at 2.14 to 2.36 and 1 at 2.67 Å)", "O16 and O17": "2 Nb at 1.92 to 2.09 Å (146 to 149° apart) and 2 Bi at 2.69 to 2.80 Å"}, "shortest_distances_of_other_pairs_Å": {"Bi–Ga": 3.17, "Bi–Nb": 3.21, "Bi–Bi": 3.51, "Ga–Nb": 3.82, "Nb–Nb": 3.84}, "lowest_mixture_of_other_formulas": [{"formula": "Bi4Nb2O11", "space_group": "P-1", "share_of_atoms": 0.759, "formation_energy_eV_per_atom": -2.01, "structure_is_by_analogy": true}, {"formula": "Bi2Ga4O9", "space_group": "Pbam", "share_of_atoms": 0.134, "formation_energy_eV_per_atom": -1.841, "structure_is_from": "the Materials Project"}, {"formula": "BiNbO4", "space_group": "Pnna", "share_of_atoms": 0.107, "formation_energy_eV_per_atom": -2.304, "structure_is_from": "the Materials Project"}], "energy_above_that_mixture_meV_per_atom": 5}, "notes_on_the_results": {"notes": ["Through its 6 to 8 O, each Bi shares faces with 0 to 1 Ga and 0 to 2 Nb, edges with 2 to 6 Bi, 0 to 2 Ga and 0 to 4 Nb, and corners with 2 to 3 Bi, 0 to 1 Ga and 1 to 2 Nb. Through its 6 O, Ga shares a face with 1 Bi, edges with 3 Bi, and corners with 2 Bi and 5 Nb. Through its 6 O, Nb1 shares a face with 1 Bi, edges with 2 Bi, and corners with 3 Bi, 1 Ga and 4 Nb (Nb–O–Nb 146 to 155°). Through its 6 O, Nb2 shares a face with 1 Bi, edges with 2 Bi, and corners with 3 Bi and 5 Nb (Nb–O–Nb 146 to 156°). Through its 6 O, Nb3 shares a face with 1 Bi, edges with 2 Bi, and corners with 4 Bi, 4 Ga and 1 Nb (Nb–O–Nb 156°).", "The formation energy is relative to rhombohedral Bi, α-Ga, bcc Nb and O₂ molecules.", "The relaxed crystal is itself among the listed phases, one built by analogy with a form of Bi₆FeNb₃O₁₈.", "No moments survive from a start with parallel spins.", "The band gap is indirect, from a point near k = (−0.25, 0.13, 0.33) to Γ. The least direct gap lies at Γ. Here k is in the reciprocal axes of the conventional cell.", "Without spin–orbit coupling, a wide gap in r²SCAN of an oxide of Bi is typically within about 10% of the measured edge of absorption."]}, "run_times": {"relaxation_and_ground_state": ["The learned potential PET-MAD, first guess at the structure, which DFT may not use (28 atoms): 18 s on 4 vCPUs (AMD EPYC).", "r²SCAN single point, 2 runs (28 atoms): 20 s (30 k-points, spin-polarised) and 39 s (112 k-points) on 16 vCPUs (AMD EPYC).", "r²SCAN single point (28 atoms, 24 k-points): 29 s on 4 vCPUs (AMD EPYC).", "r²SCAN relaxation (28 atoms, 30 k-points, 8 steps): 27 s on 16 vCPUs (AMD EPYC).", "r²SCAN single point with band energies, 2 runs (28 atoms, 30 k-points): 26 s (bands at 60 k-points) and 41 s (bands at 107 k-points) on 16 vCPUs (AMD EPYC).", "r²SCAN+SOC single point with band energies (28 atoms, 24 k-points, bands at 12 k-points): 36 s on 16 vCPUs (AMD EPYC).", "Together these used 54 vCPU-minutes."]}}